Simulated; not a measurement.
{"formula": "NdPdCd2", "space_group": "Cmcm", "property": "relaxed structure and formation energy", "method": {"name": "r²SCAN", "program": "our DFT code", "known_error": "On compounds of trivalent lanthanides with 4f in the core in our tests, it missed measured volumes by 1.5% and five formation enthalpies by 0.1 eV per atom on average. Its competing phases and elements may have used one too. Put on one zero, their energies agreed within 0.13 meV per atom in nine of ten, but about one magnetic run in fifty ended in another state."}, "notes": ["A learned potential took the relaxation's first steps, and DFT finished it. No distortion of lower symmetry was looked for, except any that an order of spins or orbitals brings, so the crystal may be unstable against one.", "The hull is built from a list of measured and predicted phases of these elements, in the same method. Most of those were relaxed by a learned potential and then loosely by DFT, which in a few left the potential's cell as it was.", "The states at the Fermi level are averaged over about 0.1 eV.", "Our list of phases has no other structure of this formula, so none was compared.", "Nd is calculated as trivalent, with its 4f electrons held in the core, so their moment and levels are left out. Its PAW file is pslibrary's, regenerated with an added f projector that was set by agreement with VASP.", "Holding 4f in the core leaves false steps in formation energy from one lanthanide to the next. The energy above the hull mostly cancels these steps. A frozen 4f shell overstates the lanthanides' contraction. In our r²SCAN tests against measured cells, insulators' volumes were typically 2% too large with Pr or Nd and 1 to 2% too small with Dy to Tm, against 0.5% too large with Y, La or Lu."], "structure": {"cell": {"a": 4.262, "b": 10.057, "c": 8.393}, "sites": [["Nd", "4c", 0, 0.0654, 0.25], ["Pd", "4c", 0, 0.7776, 0.25], ["Cd", "8f", 0, 0.3561, 0.0486]], "relaxed_in": "r²SCAN", "before_relaxation": {"source": "a calculated one from the Materials Project", "space_group": "Cmcm", "cell": {"a": 4.271, "b": 10.089, "c": 8.388}, "sites": [["Nd", "4c", 0, 0.0655, 0.25], ["Pd", "4c", 0, 0.7771, 0.25], ["Cd", "8f", 0, 0.3564, 0.0491]]}}, "values": {"formation_energy_eV_per_atom": -0.605, "energy_above_hull_meV_per_atom": 0, "band_gap_eV": 0.0, "states_at_fermi_level_per_eV_per_atom": 0.4, "unenhanced_sommerfeld_coefficient_mJ_per_K2_per_mol_of_atoms": 0.95, "density_g_per_cm3": 8.78, "volume_Å3_per_atom": 22.49, "magnetic_order_without_4f_moments": "none", "dimensions_of_bonding": 3, "is_polar": false, "nearest_neighbours_Å": {"Pd–Cd": 2.83, "Nd–Pd": 2.89}, "neighbours": {"Nd": "3 Pd (1 at 2.89 and 2 at 3.02 Å) and 10 Cd (6 at 3.38 and 4 at 3.44 Å)", "Pd": "6 Cd (4 at 2.83 and 2 at 2.84 Å) and 3 Nd (1 at 2.89 and 2 at 3.02 Å)", "Cd": "3 Pd (2 at 2.83 and 1 at 2.84 Å), 4 Cd (1 at 3.01, 2 at 3.12 and 1 at 3.38 Å) and 5 Nd (3 at 3.38 and 2 at 3.44 Å)"}, "lowest_mixture_of_other_formulas": [{"formula": "NdPdCd", "space_group": "P-62m", "share_of_atoms": 0.679, "formation_energy_eV_per_atom": -0.716, "structure_is_from": "the Materials Project"}, {"formula": "NdPd2Cd20", "space_group": "Fd-3m", "share_of_atoms": 0.274, "formation_energy_eV_per_atom": -0.211, "structure_is_by_analogy": true}, {"formula": "NdCd3", "space_group": "Pnma", "share_of_atoms": 0.048, "formation_energy_eV_per_atom": -0.364, "structure_is_by_analogy": true}], "energy_above_that_mixture_meV_per_atom": -44}, "notes_on_the_results": {"notes": ["The formation energy is relative to double hcp Nd, fcc Pd (ferromagnetic in r²SCAN, unlike the real metal; the moments lower it by about 10 meV per atom) and hcp Cd.", "The relaxed crystal is itself among the listed phases, one from the Materials Project, and the Materials Project or the COD lists a sample in its space group.", "No lower state came from starting with parallel or opposed spins."]}, "run_times": {"relaxation_and_ground_state": ["The learned potential PET-OMat, first guess at the structure, which DFT may not use (8 atoms): 13 s on 4 vCPUs (AMD EPYC).", "Our DFT code, r²SCAN single point, 8 runs (8 atoms): from 14 s (240 k-points, light settings) to 34 s (240 k-points, spin-polarised, light settings) on 4 vCPUs (AMD EPYC), summing to 2.9 min.", "Our DFT code, r²SCAN single point, 4 runs (16 atoms, spin-polarised, light settings): from 14 s (120 k-points) to 20 s (128 k-points) on 16 vCPUs (AMD EPYC), summing to 71 s.", "Our DFT code, r²SCAN relaxation (8 atoms, 240 k-points, 5 steps): 12 s on 16 vCPUs (AMD EPYC).", "Our DFT code, r²SCAN single point with band energies (8 atoms, 240 k-points, bands at 204 k-points): 13 s on 16 vCPUs (AMD EPYC).", "Together these used 38 vCPU-minutes."]}}